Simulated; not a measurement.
{"formula": "Sr4CaO5", "space_group": "I4/m", "property": "doping limits", "method": {"name": "r²SCAN supercells of the charged native defects, at one k-point, corrected for their size, and set against HSE06's band edges", "program": "VASP 6.6.1, with our DFT code for the band edges and the permittivity, and pydefect 0.10.1 for the correction", "known_error": "Where two crystals' limits differed by 0.75 eV or more, the one with the lower value had reached the higher measured carrier density in 26 of 26 p-type pairs, mostly against three oxides, and 36 of 47 n-type ones, and in wide gaps the limits can be too hopeful by 0.7 eV or more."}, "notes": ["The limits are from vacancies of Sr, Ca and O; interstitial Sr, Ca and O; the antisites O on Sr, O on Ca, Sr on O and Ca on O. Net charges are in brackets, with any spin. With its electrons paired, each is taken at its usual charges, or, if it has none, at growing charges of both signs, up to one that is too great for it, and beyond 4 only as far as its ions' full charges lead. Unpaired electrons are tried where one of those states has a level for them. A listed state needn't be the defect's stable one anywhere in the gap, and at a high charge may include carriers that the host traps beside it. The supercell has 50 atoms, and its images lie 9.5 Å apart. There, at one mean-value k-point, away from Γ, VASP relaxed 76 defect structures with PBEsol, and then, with r²SCAN, each defect's best at each charge that it held. A relaxation stops, often at its first step in the second functional, once it is predicted to gain under 4 meV more in the first or 8 meV in the second, and that gain is counted. One that runs out of steps may have up to 50 meV left. The size correction (after Kumagai and Oba) uses a static permittivity of 18 to 23 by axis.", "A limit is the Fermi level at which the first of these native defects costs nothing, and says nothing of whether a dopant dissolves or is shallow.", "The remaining notes are on the crystal's structure and ground state.", "The gap in r²SCAN is typically 20 to 30% too narrow, by our tests."], "caution": "Some of these results are doubtful; see the notes after them.", "values": {"host_band_gap_eV": 4.89, "p_type_limit_above_valence_band_eV": 0.32, "n_type_limit_below_conduction_band_eV": 0.0, "growth_for_these_limits": "the best for each doping", "are_only_lower_bounds": true}, "structure": {"cell": {"a": 8.044, "c": 5.101}, "sites": [["Sr", "8h", 0.2021, 0.3995, 0], ["Ca", "2a", 0, 0, 0], ["O", "2b", 0, 0, 0.5], ["O", "8h", 0.0952, 0.7102, 0]], "relaxed_in": "r²SCAN", "starting_structure": "a calculated one from the Alexandria database"}, "ground_state": {"method": "r²SCAN", "program": "our DFT code", "energy_above_hull_meV_per_atom": 20, "magnetic_order": "none"}, "notes_on_the_results": {"notes": ["Aligned by the mean electrostatic potential, HSE06's valence-band top lies 0.74 eV below r²SCAN's, and its conduction-band bottom 0.32 eV above r²SCAN's, whose gap is 3.83 eV with the supercell's settings. The chemical potentials are bounded by the crystal's competing phases, calculated in our DFT code with r²SCAN at 0 K, and by O₂ at 1000 K and 1 bar, with free energies from CODATA and the NIST-JANAF tables. Any lower form of its own formula is ignored. These energies put the crystal 20 meV per atom above its competing phases of other formulas, which is within the functional's error, so it is taken as level with them, which narrows the chemical potentials' range or fixes them.", "p-type limit: 0.32 eV, counted from the valence-band top into the gap. With the Fermi level there, the O vacancy (2+) costs nothing. This is with chemical potentials, counted from the elements at 0 K, of −4.85 eV for Sr, −5.34 eV for Ca and −1.10 eV for O, in equilibrium with O₂ gas at 1000 K and 1 bar, solid CaO from the Materials Project and solid SrO from the Materials Project.", "In that growth, with the Fermi level at the valence-band top, the formation energies, in the order in which the donors would pin it, are −0.65 eV for the O vacancy (2+), 2.97 eV for Ca on O (4+), 2.99 eV for Sr on O (4+), 2.33 eV for interstitial Ca (2+), 4.51 eV for Sr on O (3+, spin 1/2), 4.72 eV for Ca on O (3+, spin 1/2), 3.46 eV for interstitial Sr (2+), 1.79 eV for the O vacancy (+, spin 1/2), 7.82 eV for Ca on O (2+) and 8.16 eV for Sr on O (2+). Around the O vacancy (2+), its 4 nearest Sr (at first 2.53 Å away) move about 0.15 Å outwards, and its 2 nearest Ca (at first 2.55 Å away) move about 0.3 Å outwards.", "n-type limit: 0.00 eV, counted from the conduction-band bottom into the gap, and so inside the band. Only with the Fermi level there would the Ca vacancy (2−) cost nothing. In a gap this wide, the error in that edge leaves it open whether n-type doping is hindered. This is with chemical potentials, counted from the elements at 0 K, of 0.00 eV for Sr, −0.49 eV for Ca and −5.95 eV for O, in equilibrium with elemental Sr, solid CaO from the Materials Project and solid SrO from the Materials Project.", "In that growth, with the Fermi level at the conduction-band bottom, the formation energies, in the order in which the acceptors would pin it, are 0.00 eV for the Ca vacancy (2−), 0.41 eV for the Sr vacancy (2−), 3.82 eV for O on Sr (4−), 3.92 eV for O on Ca (4−), 2.71 eV for interstitial O (2−), 4.90 eV for O on Ca (3−, spin 1/2), 5.17 eV for O on Sr (3−, spin 1/2), 9.61 eV for Ca on O (4−), 9.81 eV for Sr on O (4−), 8.94 eV for Sr on O (3−, spin 1/2), 5.99 eV for O on Ca (2−), 9.00 eV for Ca on O (3−, spin 1/2), 6.41 eV for O on Sr (2−), 8.60 eV for Sr on O (2−), 9.30 eV for Ca on O (2−), 5.00 eV for interstitial O (−, spin 1/2), 8.92 eV for Sr on O (−, spin 1/2), 9.68 eV for O on Ca (−, spin 1/2) and 10.88 eV for O on Sr (−, spin 1/2). Where a defect costs more at a greater charge, by these energies it never takes that charge with the Fermi level in the gap. Around the Ca vacancy (2−), its 6 nearest O (at first 2.45 to 2.55 Å away) move about 0.3 Å outwards.", "HSE06 often falls short in a gap this wide. DD-RSH-CAM, a hybrid whose exact exchange follows the crystal's screening in r²SCAN, puts the band edges 6.5 eV apart, by our DFT code and without spin–orbit coupling. In oxides that is often 0.5 eV or more too wide. With its edges in place of HSE06's, the same defects would give a p-type limit of 1.41 eV and an n-type limit of 0.54 eV. In our tests on four oxides and nitrides, published n-type limits lay within about 0.2 eV of DD-RSH-CAM's, and three p-type ones between the two hybrids'.", "The O vacancy (3+), O on Sr (2+), O on Sr (+), O on Ca (2+), O on Ca (+), the Sr vacancy (−) and the Ca vacancy (−) are left out, since each doesn't hold that charge here, and takes electrons from the valence band or from distant atoms. Ca on O (−) is left out, since it doesn't hold that charge here, and gives electrons to the conduction band or to distant atoms. Whether a defect holds a charge was tested only in PBEsol or r²SCAN, so a state that is left out might be held with the Fermi level between r²SCAN's band edge and HSE06's. Both limits lie beyond r²SCAN's own band edges, so such a state could pin the Fermi level sooner. A hole or an electron in a wide orbital that is made of a band's own states is taken to move with that band's edge from r²SCAN to HSE06. The formation energies above include that change, which is 0.74 eV for O on Sr (−, spin 1/2).", "A self-trapped hole in the perfect crystal, which isn't counted here, costs nothing with the Fermi level 0.42 eV above the valence-band top, so by this method it pins the Fermi level there first."]}, "run_times": {"this_property": ["Our DFT code, r²SCAN single point (10 atoms, 48 k-points): 6 s on 4 vCPUs (AMD EPYC).", "Our DFT code, HSE06 single point with band energies (10 atoms, 45 k-points, bands at 2 k-points): 27 s on 16 vCPUs (AMD EPYC).", "Our DFT code, r²SCAN single point with band energies (10 atoms, 6×6×6 k-mesh, bands at 4 k-points): 10 s on 4 vCPUs (AMD EPYC).", "Our DFT code, r²SCAN DFPT Γ-point phonons, permittivity and Born charges with their ground state (10 atoms, 48 k-points, further k-points of its own for the field's response): 15 s on 16 vCPUs (AMD EPYC).", "pydefect, finite-size charge corrections, 107 runs: 2 to 4 s each on 4 vCPUs, summing to 4.7 min.", "Our DFT code, r²SCAN DFPT permittivity and Born charges with their ground state (10 atoms, 48 k-points, further k-points of its own for the field's response): 18 s on 4 vCPUs (AMD EPYC).", "Our DFT code, RPA@r²SCAN dielectric matrix at one q-point with its ground state (10 atoms, 3 k-points, 688 empty bands, 150 eV screening cutoff): 10 s on 16 vCPUs (AMD EPYC).", "Our DFT code, DD-RSH-CAM single point (10 atoms, 45 k-points): 19 s on 16 vCPUs (AMD EPYC).", "Our DFT code, DD-RSH-CAM's screened stand-in single point with band energies (10 atoms, 45 k-points, bands at 2 k-points): 32 s on 16 vCPUs (AMD EPYC).", "Its runs, timed or not, include those on the perfect crystal, and any on an element, but not those behind its hull of competing phases."]}}